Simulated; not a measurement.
{"formula": "HgCd2S3", "space_group": "Cc", "property": "surface energy and band edges", "of": {"face": "(3 3 -1)", "terminations": ["HgCd2S3, with HgCd2S3 at 2.07 Å beneath it as cut", "HgCd2S3, with HgCd2S3 at 2.07 Å beneath it as cut"]}, "method": {"name": "r²SCAN+rVV10 on a slab, with HSE06 for the band edges that are marked so", "program": "dft", "known_error": "In our tests on ten faces, ionisation energies were on average 0.4 eV off in HSE06 and 0.8 in r²SCAN, and up to 1.1 and 1.7 too low (MgO), and seven faces' affinities 0.3 and 0.4 eV off on average, and up to 0.9 and 1.2; the surface energy is untested."}, "notes": ["The slab's two sides end in the same planes, but their atoms may lie differently, so its energy and stress are their means, and any pair of numbers has one for each.", "The slab is bare and stoichiometric. A learned potential (PET-OMat) chose its cut and starting positions, from which r²SCAN+rVV10 relaxed it, with its middle held. A reconstruction may have been missed.", "The values leave out spin–orbit coupling.", "The remaining notes are on the crystal's structure and ground state.", "Without spin–orbit coupling, a narrow gap in r²SCAN+rVV10 of a compound of Sb, Te, Hg or Tl can be too wide as well as too narrow."], "structure": {"cell": {"a": 7.182, "b": 12.436, "c": 7.188, "beta": 109.53}, "sites": [["Hg", "4a", 0, 0.0841, 0], ["Cd", "4a", 0.0001, 0.25, 0.5002], ["Cd", "4a", 0.4985, 0.0829, 0.5002], ["S", "4a", 0.3729, 0.4159, 0.123], ["S", "4a", 0.3739, 0.2483, 0.6266], ["S", "4a", 0.3774, 0.0837, 0.1266]], "relaxed_in": "r²SCAN+rVV10", "starting_structure": "a calculated one from the Alexandria database", "slab": {"atoms": 96, "thickness_A": 16.6, "surface_cell": {"a": 7.18, "b": 20.33, "gamma": 90.0}}}, "values": {"mean_surface_energy_J_per_m2": 0.51, "ionisation_energy_eV": [6.14, 6.14], "electron_affinity_eV": [5.24, 5.24], "ionisation_energy_hse06_eV": [6.48, 6.48], "electron_affinity_hse06_eV": [4.96, 4.96], "mean_tensile_surface_stress_averaged_over_directions_N_per_m": 0.1, "outer_atoms_move_out_from_slab_middle_A": [{"S": 0.17, "Cd": -0.49, "Hg": -0.49}, {"S": 0.17, "Cd": -0.48, "Hg": -0.51}]}, "ground_state": {"method": "r²SCAN+rVV10", "program": "dft", "energy_above_hull_meV_per_atom": 18, "magnetic_order": "none"}, "notes_on_the_results": {"notes": ["The cut breaks 5.5 Cd–S (2.53 Å) and 2.7 Hg–S (2.55 to 2.56 Å) bonds per nm², for the two new faces together."]}, "run_times": {"this_property": ["The learned potential PET-OMat, first guess at the structure, which DFT may not use (12 atoms): 8 s on 4 vCPUs (AMD EPYC).", "The learned potential PET-OMat, screening and relaxations of candidate slabs, 4 runs (at most 128 atoms): from 36 s (1 face) to 5.4 min (15 faces) on 16 vCPUs, summing to 8.2 min.", "r²SCAN+rVV10 relaxation in a fixed cell (24 atoms, 16 k-points, cell with vacuum, 5 steps): 1.8 min on 4 vCPUs (Intel Xeon 6975P-C).", "r²SCAN+rVV10 relaxation in a fixed cell, 5 runs (cell with vacuum): from 73 s (60 atoms, 4 k-points, 4 steps) to 4.0 min (96 atoms, 8 k-points, 5 steps) on 16 vCPUs (AMD EPYC), summing to 12 min.", "r²SCAN+rVV10 single point, 5 runs: from 35 s (12 atoms, 96 k-points) to 4.0 min (24 atoms, 16 k-points, cell with vacuum) on 4 vCPUs, summing to 6.8 min.", "r²SCAN+rVV10 single point, 15 runs: from 14 s (12 atoms, 136 k-points) to 3.7 min (36 atoms, 64 k-points, cell with vacuum) on 16 vCPUs (AMD EPYC), summing to 26 min.", "r²SCAN+rVV10 single point with band energies, 3 runs (cell with vacuum): from 79 s (36 atoms, 16 k-points, bands at 20 k-points) to 5.8 min (96 atoms, 9 k-points, bands at 14 k-points) on 16 vCPUs (AMD EPYC), summing to 12 min.", "r²SCAN+rVV10 single point with band energies, 2 runs (12 atoms, bands at 1 k-point): 18 s (4×4×4 k-mesh) and 19 s (63 k-points) on 4 vCPUs (AMD EPYC).", "HSE06 single point (12 atoms, 63 k-points): 34 s on 16 vCPUs (AMD EPYC).", "HSE06 single point, 2 runs (cell with vacuum): 5.7 min (24 atoms, 9 k-points) and 54 min (60 atoms, 3 k-points) on 16 vCPUs (AMD EPYC).", "HSE06 single point (60 atoms, 4 k-points, cell with vacuum): 50 min on 32 vCPUs (AMD EPYC).", "Together these used 58 vCPU-hours.", "These runs were for 5 cuts of its faces together."]}}